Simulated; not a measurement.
{"formula": "Cs2SbAs", "space_group": "Imm2", "property": "band gap", "method": {"name": "HSE06, without phonons or spin–orbit coupling, but for the values that name the coupling", "program": "dft", "known_error": "In our tests on 27 semiconductors to which it gave under 1 eV, HSE06 missed the measured gap by 0.2 eV on average."}, "notes": ["HSE06's band edges were sought on its k-mesh, at points where the ground state's bands lie at or near their edges, and where its own levels pointed to a narrower gap. So a place that symmetry doesn't fix is usually taken from those bands, and is only rough.", "The change that spin–orbit coupling makes to the gap is from HSE06 made self-consistent with it.", "Coordinates of k are in the reciprocal axes of the conventional cell."], "structure": {"cell": {"a": 4.096, "b": 11.044, "c": 7.182}, "sites": [["Cs", "4d", 0, 0.1969, 0], ["Sb", "2a", 0, 0, 0.466], ["As", "2b", 0, 0.5, 0.2095]], "relaxed_in": "r²SCAN+rVV10", "starting_structure": "a calculated one from the Alexandria database"}, "values": {"band_gap_eV": 0.51, "gap_type": "indirect", "valence_top_at": "near k = (0.13, 0, 0)", "conduction_bottom_at": "near k = (0, 0, 0.44)", "least_direct_gap_eV": 0.72, "least_direct_gap_at": "near k = (0, 0, 0.37)", "band_gap_with_spin_orbit_eV": 0.46, "least_direct_gap_with_spin_orbit_eV": 0.71}, "ground_state": {"method": "r²SCAN+rVV10", "program": "dft", "energy_above_hull_meV_per_atom": 58, "band_gap_eV": 0.11, "band_gap_with_spin_orbit_eV": 0.07, "magnetic_order": "none"}, "notes_on_the_results": {"notes": ["The coupling changes the ground state's gap by at most a third, and on average narrows its direct gaps by under a third of the least one, so the bands are taken not to be inverted by it."]}, "run_times": {"this_property": ["HSE06 single point with band energies, 4 runs (4 atoms): from 12 s (108 k-points, bands at 9 k-points) to 28 s (128 k-points, bands at 6 k-points) on 16 vCPUs, summing to 74 s.", "HSE06+SOC single point with band energies, 3 runs (4 atoms, 108 k-points): from 1.9 min (bands at 1 k-point) to 3.4 min (bands at 9 k-points) on 16 vCPUs (Intel Xeon), summing to 8.7 min.", "Together these used 2.7 vCPU-hours."]}}